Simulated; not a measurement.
{"formula": "Ga8As7P", "space_group": "F-43m", "property": "Raman spectrum", "method": {"name": "harmonic modes at Γ, from force constants, Born charges and Raman tensors by perturbation theory in r²SCAN, with Placzek's formula for a powder's areas at 532 nm and 300 K, off resonance", "program": "The DFT code, with our own scripts for the modes, their symmetries and their areas", "known_error": "In our tests on 40 insulators, half of 110 measured Raman lines were met within 1.4%, and nine in ten within 7%; the line of largest area was the one that is measured strongest in 8 of 10 crystals (whose spectra we took from memory), and no efficiency was set against a measured one."}, "notes": ["Strongest means of largest area. Widths aren't calculated, and a narrow line may stand taller.", "Only a few kinds of bond are examined in naming a mode's motion, so it may also stretch others.", "The remaining notes are on the crystal's structure and ground state.", "The gap in r²SCAN is typically 20 to 30% too narrow, by our tests."], "caution": "Some of these results are doubtful; see the notes after them.", "values": {"lines_allowed_by_symmetry": 14, "strongest_line_cm-1": 267, "strongest_line_percent_of_area": 72, "strongest_line_efficiency_1e-9_per_cm_per_sr": 3000, "total_efficiency_1e-9_per_cm_per_sr": 4200, "lines": [{"frequency_cm-1": 65, "symmetry": "E", "area_percent_of_strongest": "<1", "kinetic_energy_and_motion": "Ga 51%, As 49%"}, {"frequency_cm-1": 67, "symmetry": "T2", "area_percent_of_strongest": "<1", "kinetic_energy_and_motion": "Ga 56%, As 40%"}, {"frequency_cm-1": 88, "symmetry": "T2", "area_percent_of_strongest": "<1", "kinetic_energy_and_motion": "Ga 65%, As 27%"}, {"frequency_cm-1": 209, "symmetry": "A1", "area_percent_of_strongest": 3, "kinetic_energy_and_motion": "Ga 51%, As 49%"}, {"frequency_cm-1": 214, "symmetry": "T2", "area_percent_of_strongest": "<1", "kinetic_energy_and_motion": "Ga 59%, As 40%"}, {"frequency_cm-1": 229, "symmetry": "T2", "area_percent_of_strongest": "<1", "kinetic_energy_and_motion": "As 82%, Ga 17%"}, {"frequency_cm-1": 235, "symmetry": "A1", "area_percent_of_strongest": 4, "kinetic_energy_and_motion": "Ga 73%, As 27%"}, {"frequency_cm-1": 239, "symmetry": "E", "area_percent_of_strongest": "<1", "kinetic_energy_and_motion": "Ga 99%"}, {"frequency_cm-1": 239, "symmetry": "A1", "area_percent_of_strongest": "<1", "kinetic_energy_and_motion": "Ga 76%, As 24%; stretches Ga–As"}, {"frequency_cm-1": 242, "symmetry": "T2", "area_percent_of_strongest": 5, "kinetic_energy_and_motion": "As 60%, Ga 39%; stretches Ga–As"}, {"frequency_cm-1": 255, "symmetry": "T2", "area_percent_of_strongest": 4, "kinetic_energy_and_motion": "As 55%, Ga 45%; stretches Ga–As"}, {"frequency_cm-1": 260, "symmetry": "E", "area_percent_of_strongest": "<1", "kinetic_energy_and_motion": "As 50%, Ga 50%; stretches Ga–As"}, {"frequency_cm-1": 267, "symmetry": "T2", "area_percent_of_strongest": 100, "kinetic_energy_and_motion": "Ga 51%, As 49%; stretches Ga–As"}, {"frequency_cm-1": 336, "symmetry": "T2", "area_percent_of_strongest": 21, "kinetic_energy_and_motion": "P 82%, Ga 18%; stretches Ga–P"}], "optical_modes_by_where_symmetry_allows_them": {"Raman": "3A1 + 3E", "Raman and infrared": "8T2", "neither Raman nor infrared": "4T1"}, "mean_electronic_permittivity": 11.26}, "measured": ["Measured on GaP0.125As0.875 (alloy, F-43m): electronic permittivity 10.46 (single crystal, 300 K, infrared optical measurement).", "Measured on GaP0.125As0.875 (alloy): electronic permittivity 10.231 (single crystal, 87 K, infrared optical measurement)."], "structure": {"cell": {"a": 11.278}, "sites": [["Ga", "16e", 0.1251, 0.1251, 0.1251], ["Ga", "16e", 0.6227, 0.6227, 0.6227], ["As", "4a", 0, 0, 0], ["As", "24g", -0.0001, 0.25, 0.25], ["P", "4b", 0.5, 0.5, 0.5]], "relaxed_in": "r²SCAN", "starting_structure": "an ordered model of a disordered alloy, made by putting other elements into a structure from the Materials Project or the Crystallography Open Database and relaxing it with the learned potential PET-OMat"}, "ground_state": {"method": "r²SCAN", "program": "dft", "energy_above_hull_meV_per_atom": 3, "magnetic_order": "none"}, "notes_on_the_results": {"notes": ["With a least direct gap of only 1.10 eV in r²SCAN, the Raman strengths are rough, and in our test a gap of 1.2 eV gave ZnO the wrong strongest line. They grow fast as a gap narrows, so any error in the gap shows in them, and a laser of 2.33 eV that is near the real gap, or above it, gives other strengths, by resonance.", "Polar modes are given at their transverse frequencies, with only the Raman area that is scattered within about 15 cm⁻¹ of those. Their longitudinal and oblique waves scatter at other frequencies, up to 344 cm⁻¹, and are left out of the lines, the total and the shares.", "A separate calculation of its harmonic spectrum, by frozen waves, found no imaginary mode at its own wavevectors."]}, "run_times": {"this_property": ["r²SCAN DFPT Γ-point phonons, permittivity and Born charges with their ground state (16 atoms, 4×4×4 k-mesh, 7×7×7 k-mesh for the density and further k-points of its own for the field's response): 97 s on 16 vCPUs (AMD EPYC).", "r²SCAN DFPT Raman tensors and χ⁽²⁾ with their ground state (16 atoms, 3×3×3 k-mesh, 5×5×5 k-mesh for the density and further k-points of its own for the field's response): 8.0 min on 16 vCPUs (AMD EPYC).", "Together these used 2.6 vCPU-hours."]}}